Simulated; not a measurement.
{"formula": "Cs4CoCl6", "space_group": "Cc", "property": "orbital make-up of the electronic states", "method": {"name": "r²SCAN+U+rVV10 (U = 2.3 eV on Co), with Löwdin's projections of the states", "program": "our DFT code", "known_error": "In our tests on eleven compounds of Cr to Ni, VASP's U, which acts on other orbitals than our DFT code's, gave the d states 1 to 9 points more of the valence edge, in one made the lowest empty state another band's, and moved the d states' centre up by up to 0.4 eV and the anion's p down by up to 0.6 in the five where those were compared, while another choice of orbitals often changes a share by 10 to 60% of itself."}, "notes": ["Our DFT code projects the states on free atoms' orbitals, made orthogonal by Löwdin's method, and our own script averages over energy, so counts and shares are approximate.", "A shell's centre is the mean energy of the middle 80% of its filled states, over all its element's atoms, and its marks are the means around their 10% and 90% points. Its count includes its share of the bonds, so a formally empty shell has one too.", "Energies are from the valence-band top, and states are counted down to −12 eV, or −17 for Cs 5p and Cl 3p. A shell may have gaps between its marks, so its centre is a mean and needn't be a level. Weight in a distant band can pull a mark far out, and the centre too.", "The U lowers the filled states of the shell that it acts on and raises the empty ones, so these figures depend on its size.", "The shares of the highest filled and the lowest empty state are means over any states that are degenerate with them. Those within 0.3 eV can differ, since a flatter band nearby can outweigh that state.", "The rest of the states lies in shells that aren't named, such as most elements' outer s, or in no orbital, as between the atoms. Most metals' empty p shells aren't projected on, so their neighbours' counts and shares take in part of that weight.", "The empty d shell of Cs isn't projected on, so the other atoms' shares take in part of that weight.", "These states are calculated without spin–orbit coupling, which would split Cs 5p.", "The remaining notes are on the crystal's structure and ground state.", "In our tests on five chlorides and bromides, the gap in r²SCAN with a U was up to 1.5 eV too narrow.", "r²SCAN+U+rVV10 can choose the wrong magnetic order, or give one to a crystal that really has none."], "caution": "The crystal's structure or ground state is in some doubt; see the notes after the results.", "values": {"filled_shells": {"Cs 5p": {"electrons_per_atom": 6.0, "centre_eV": -6.36, "lower_mark_eV": -6.6, "upper_mark_eV": -6.1}, "Co 3d": {"electrons_per_atom": 7.2, "centre_eV": -2.8, "lower_mark_eV": -4.5, "upper_mark_eV": -0.3}, "Cl 3p": {"electrons_per_atom": 5.7, "centre_eV": -1.15, "lower_mark_eV": -3.0, "upper_mark_eV": -0.2}}, "shares_within_0.3_eV_of_the_valence_band_top_percent": {"Cl 3p": 87, "Co 3d": 10, "the rest": 3}, "shares_within_0.3_eV_of_the_conduction_band_bottom_percent": {"Co 3d": 83, "Cl 3p": 10, "the rest": 7}, "shares_of_the_highest_filled_state_percent": {"Cl 3p": 89, "Co 3d": 8, "the rest": 3}, "shares_of_the_lowest_empty_state_percent": {"Co 3d": 84, "Cl 3p": 10, "the rest": 7}, "other_spins_edge_below_the_valence_band_top_eV": 0.01, "other_spins_edge_above_the_conduction_band_bottom_eV": 1.36, "top_and_bottom_have_opposite_spins": false}, "structure": {"cell": {"a": 13.837, "b": 6.943, "c": 17.281, "beta": 103.63}, "sites": [["Cs", "4a", 0, 0.2449, 0], ["Cs", "4a", 0.0022, 0.2341, 0.3221], ["Cs", "4a", 0.1647, 0.2452, 0.7091], ["Cs", "4a", 0.3282, 0.2403, 0.0691], ["Co", "4a", 0.2932, 0.2522, 0.3082], ["Cl", "4a", 0.0453, 0.2589, 0.5196], ["Cl", "4a", 0.1685, 0.2561, 0.1941], ["Cl", "4a", 0.2627, -0.0095, 0.8856], ["Cl", "4a", 0.2917, 0.5206, 0.3808], ["Cl", "4a", 0.365, 0.2659, 0.6329], ["Cl", "4a", 0.4477, 0.2275, 0.2826]], "relaxed_in": "r²SCAN+U+rVV10 (U = 2.3 eV on Co)", "starting_structure": "a calculated one from the Alexandria database"}, "ground_state": {"method": "r²SCAN+U+rVV10", "program": "our DFT code", "energy_above_hull_meV_per_atom": 66, "magnetic_order": "ferromagnetic", "kind_of_order_is_decided_in_this_method": false}, "notes_on_the_results": {"notes": ["The highest energy at which Cs 5p holds most of the states is −6.09 eV, and the next band begins 1.50 eV above that.", "The remaining notes are on the crystal's structure and ground state.", "The crystal's relaxation moved far from the starting structure.", "The magnetic order is undecided, since the lowest states are too close to rank with confidence.", "The electrons with a U may settle in several states, and this is the lowest that a search found in this cell."]}, "run_times": {"this_property": ["Our DFT code, r²SCAN+U+rVV10 single point with density of states (22 atoms, 48 k-points, 324-point k-mesh for the density of states, spin-polarised): 5.2 min on 16 vCPUs (AMD EPYC)."]}}